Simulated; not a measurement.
{"formula": "ZnGaAlSe4", "space_group": "I-4", "property": "piezoelectric response", "method": {"name": "r²SCAN, from the Berry phases and stresses of strained cells, the Born charges and the vibrations at Γ, at 0 K", "program": "dft", "known_error": "In our tests of r²SCAN on three crystals like wurtzite, d₃₃ was 2 to 20% from the measured one, and a soft crystal's coefficients, or those whose electrons' and atoms' parts largely cancel, can be much further off."}, "notes": ["The coefficients are the independent ones of one domain, in Voigt's notation, with x along a and y in the plane of a and b. e is for a held strain, and d for a free crystal. Both change sign in the inverted crystal.", "The remaining notes are on the crystal's structure and ground state.", "The gap in r²SCAN is typically 20 to 30% too narrow, by our tests."], "caution": "Some of these results are doubtful; see the notes after them.", "structure": {"cell": {"a": 5.456, "c": 11.304}, "sites": [["Zn", "2a", 0, 0, 0], ["Ga", "2c", 0, 0.5, 0.25], ["Al", "2d", 0, 0.5, 0.75], ["Se", "8g", 0.2343, 0.2373, 0.6211]], "relaxed_in": "r²SCAN", "starting_structure": "a calculated one from the Alexandria database"}, "values": {"largest_longitudinal_e_C_per_m2": 0.09, "largest_longitudinal_d_pC_per_N": 1.2, "largest_shear_d_pC_per_N": 2.3, "size_of_hydrostatic_d_pC_per_N": 0.0, "largest_longitudinal_g_mV_m_per_N": 14.9, "largest_thickness_coupling_k2_percent": 0.1, "largest_shear_thickness_coupling_k2_percent": 0.2, "largest_clamped_film_e31f_C_per_m2": 0.08, "largest_harvesting_figure_GPa": 0.09, "e_C_per_m2": {"e14": 0.08, "e15": 0.01, "e31": -0.01, "e36": 0.08}, "d_pC_per_N": {"d14": 2.2, "d15": 0.3, "d31": -0.2, "d36": 1.8}, "elastic_constants_GPa": {"C11": 70.8, "C12": 43.7, "C13": 30.7, "C33": 67.4, "C44": 33.8, "C66": 47.6, "C16": -0.1}}, "ground_state": {"method": "r²SCAN", "program": "dft", "energy_above_hull_meV_per_atom": 10, "magnetic_order": "none"}, "notes_on_the_results": {"notes": ["The longitudinal e is largest in size along (x, y, z) = (0.58, 0.58, 0.58), at +0.09 C/m². Of that, −0.63 comes from the electrons with the atoms held, and +0.72 from the atoms' shifts.", "A plate's most nearly longitudinal thickness vibration has a coupling k² of up to 0.1%, with the plate's normal along (x, y, z) = (0.57, 0.53, 0.63). Along it, the static permittivity with the cell held is 9.1, and the stiffness against stretching is 96 GPa. A shear thickness vibration's k² is up to 0.2%, with the normal along (x, y, z) = (0.75, 0.66, 0.00). Its motion is along (x, y, z) = (0.00, 0.00, 1.00), with an e of 0.08 C/m² in size and a stiffness at zero field of 33.8 GPa. The static permittivity along that normal is 9.2.", "In a film that its substrate holds in the plane, the transverse coefficient e₃₁,f, which is the charge on its faces for a stretch in the plane, is up to 0.08 C/m² in size, with the film's normal along c. With that normal, e₃₁,f is −0.08 C/m² for a stretch along (x, y, z) = (0.73, −0.68, 0.00), against +0.08 for one across that. Of the −0.08, +0.49 comes from the electrons with the atoms held, and −0.57 from the atoms' shifts. The harvesting figure e₃₁,f²/ε is up to 0.09 GPa, with the normal along c, where the film's relative permittivity is 9.1.", "In size, the largest longitudinal d is 1.2 pC/N, along (x, y, z) = (0.58, 0.58, 0.58). The largest voltage coefficient g of a plate with electrodes on its faces, which is d over the free crystal's permittivity, both along its normal, is 14.9 mV m/N, along (x, y, z) = (0.58, 0.58, 0.58). The largest shear coefficient of any cut is 2.3 pC/N in size, with the field along (x, y, z) = (0.07, 1.00, 0.00), and the shear in the plane normal to the field. The crystal isn't polar, so an equal pressure on all sides gives no polarisation.", "No total e here reaches 0.1 C/m², and two programs' values can differ by 0.02 C/m², so e and the figures that follow from it are rough.", "The remaining notes are on the crystal's structure and ground state.", "Another structure of this formula, one from OQMD in space group I-4 too but with its atoms arranged differently, lies 9 meV per atom below the crystal."]}, "run_times": {"this_property": ["r²SCAN DFPT Γ-point phonons, permittivity and Born charges with their ground state (7 atoms, 5×5×5 k-mesh, further k-points of its own for the field's response): 46 s on 16 vCPUs (Intel Xeon).", "r²SCAN single point with Berry-phase polarisation, 5 runs (7 atoms, 5×5×5 k-mesh): 14 to 30 s each on 4 vCPUs (Intel Xeon), summing to 1.9 min.", "Together these used 20 vCPU-minutes."]}}